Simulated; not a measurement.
{"formula": "C2H2BrN3Zn", "space_group": "P2_1/c", "property": "Seebeck coefficient against doping and temperature", "of": {"carriers": "electrons"}, "method": {"name": "Boltzmann equation at a constant relaxation time, on r²SCAN's bands with spin–orbit coupling and without rVV10", "program": "The DFT code and BoltzTraP2 26.3.1", "known_error": "In our only tests with gaps over 1 eV in r²SCAN, on three oxides and TiCoSb, whose gaps reach 2.2 eV, it fell short of all 14 measured coefficients, typically by a third. Our checks add no k-points between the lines that a note describes, so a value can occasionally be off by several times what they show, above all where many bands cross near an edge, as in a supercell."}, "notes": ["Each mass is that of one parabolic band with as many electrons and the same conductivity or Seebeck coefficient.", "The values without an axis are for grains of all orientations side by side. In so low a symmetry the axes are the conductivity's principal ones, which are found anew at each doping and temperature.", "While one sign of carrier conducts, the coefficient depends on how the relaxation time changes with energy, and not on its length. The second set of values has scattering in proportion to the density of states, which in doped crystals missed measurements by more, nearly always falling short, and sometimes had the wrong sign.", "The highest power factor is sought among the dopings of 10¹⁷ to 10²¹ per cm³ that give the coefficient the carriers' own sign, and leave the Fermi level within 0.5 eV of the gap.", "Doping only moves the Fermi level in the static crystal's bands, which is crude at 10²¹ per cm³. Phonon drag and polarons are left out, and whether the crystal can be so doped or so heated isn't calculated.", "The remaining notes are on the crystal's structure and ground state.", "The gap in r²SCAN+rVV10 is typically 20 to 30% too narrow, by our tests."], "structure": {"cell": {"a": 6.256, "b": 9.613, "c": 9.727, "beta": 115.69}, "sites": [["Zn", "4e", 0.2287, 0.0739, 0.1806], ["C", "4e", 0.0402, 0.6793, 0.7732], ["C", "4e", 0.2364, 0.2506, 0.4336], ["N", "4e", 0.0419, 0.5974, 0.6647], ["N", "4e", 0.1309, 0.2239, 0.2834], ["N", "4e", 0.137, 0.1428, 0.9691], ["H", "4e", 0.1589, 0.6667, 0.8928], ["H", "4e", 0.3814, 0.1912, 0.5164], ["Br", "4e", 0.3588, 0.5495, 0.181]], "relaxed_in": "r²SCAN+rVV10", "starting_structure": "a measured one from the Crystallography Open Database"}, "values": {"net_doping_per_cm3": [1e+18, 1e+19, 1e+20, 1e+21], "seebeck_coefficient_microvolt_per_K": {"300 K": [-696, -497, -302, -120], "600 K": [-757, -558, -360, -162], "900 K": [-782, -584, -385, -184]}, "seebeck_coefficient_with_scattering_by_density_of_states_microvolt_per_K": {"300 K": [-632, -435, -241, -80], "600 K": [-730, -532, -335, -150], "900 K": [-775, -576, -378, -185]}, "seebeck_coefficient_by_axis_microvolt_per_K": {"best conducting": {"300 K": [-701, -502, -306, -116], "600 K": [-750, -551, -353, -151], "900 K": [-775, -577, -378, -177]}, "second": {"300 K": [null, null, null, -138], "600 K": [-773, -574, -376, -180], "900 K": [-793, -595, -396, -194]}, "third": {"300 K": [-676, -478, -282, -97], "600 K": [-740, -542, -344, -147], "900 K": [-776, -577, -379, -181]}}, "conductivity_over_relaxation_time_1e18_per_ohm_m_s": {"300 K": [0.0073, 0.072, 0.71, 5.8], "600 K": [0.0048, 0.048, 0.47, 4.1], "900 K": [0.0035, 0.035, 0.35, 3.1]}, "conductivity_over_relaxation_time_by_axis_1e18_per_ohm_m_s": {"best conducting": {"300 K": [0.011, 0.11, 1.1, 9.5], "600 K": [0.0073, 0.073, 0.72, 6.2], "900 K": [0.0052, 0.052, 0.52, 4.6]}, "second": {"300 K": [null, null, null, 5.8], "600 K": [0.0052, 0.052, 0.52, 4.7], "900 K": [0.0041, 0.041, 0.41, 3.8]}, "third": {"300 K": [0.0032, 0.031, 0.3, 2.2], "600 K": [0.0018, 0.018, 0.17, 1.4], "900 K": [0.0012, 0.012, 0.12, 1.1]}}, "fermi_level_above_the_conduction_band_bottom_eV": {"300 K": [-0.15, -0.09, -0.03, 0.05], "600 K": [-0.36, -0.24, -0.12, 0.01], "900 K": [-0.58, -0.4, -0.22, -0.03]}, "conductivity_mass_in_electron_masses": {"300 K": [3.9, 3.9, 4.0, 4.8], "600 K": [5.9, 5.9, 6.0, 6.9], "900 K": [8.0, 8.0, 8.0, 9.0]}, "seebeck_mass_in_electron_masses": {"300 K": [4.8, 4.8, 4.8, 4.5], "600 K": [3.8, 3.8, 3.8, 3.4], "900 K": [3.1, 3.1, 3.1, 2.8]}, "highest_power_factor_over_relaxation_time_1e10_W_per_m_K2_s": {"300 K": 9.6, "600 K": 11, "900 K": 11}, "doping_at_that_power_factor_per_cm3": {"300 K": 5e+20, "600 K": 7e+20, "900 K": 9e+20}, "seebeck_coefficient_at_that_power_factor_microvolt_per_K": {"300 K": -172, "600 K": -192, "900 K": -198}, "gap_of_these_bands_eV": 4.77}, "ground_state": {"method": "r²SCAN+rVV10", "program": "dft", "energy_above_hull_meV_per_atom": 115, "magnetic_order": "none"}, "notes_on_the_results": {"notes": ["The bands have a gap of 4.77 eV, against a gap of 4.84 eV without spin–orbit coupling.", "Within 0.3 eV of their bottom, the conduction bands have minima at the zone-boundary point k = (0, 0.5, 0) (one valley, shared by 2 bands) and at the zone-boundary point k = (0, 0.5, 0.5) (one valley, shared by 2 bands, 0.24 eV higher). Here k is in the reciprocal axes of the conventional cell. Valleys with a barrier of under 15 meV between them count as one. Where two bands cross, the interpolation can make the crossing look like a valley.", "The sums count the calculated bands' states within 1.2 eV of the band edges, with BoltzTraP2's limit on the Fermi function's argument (fd._FD_XMAX) set to 60. For the second set, our script finds the mean squared velocity at each energy in bins of 0.005 meV, on up to eight randomly shifted k-meshes.", "BoltzTraP2 interpolated the bands from 308 k-points that symmetry leaves distinct, and misses further points near the edges by about 1 meV. The crystal's lattice planes lie up to 9.6 Å apart, so each k-point near a band edge was put on a line of 12 across the zone, at right angles to those planes. As a check, the sums were repeated with lines of half as many, and with a Fourier series that is smoother from one line to the next, each time with other random shifts. That changes the given tables of Seebeck coefficients and conductivities by 5% or less, with a coefficient's size taken as at least 86 μV/K and at most 500. Any that it changes by over 5%, or doesn't give, is null, as is an axis's coefficient wherever its conductivity is. So is any mass or power factor that rests on one, or itself changes by over 10%, or whose best doping isn't settled."]}, "run_times": {"this_property": ["r²SCAN single point (36 atoms, 20 k-points): 20 s on 4 vCPUs (AMD EPYC).", "r²SCAN single point (36 atoms, 72 k-points): 12 s on 16 vCPUs (AMD EPYC).", "r²SCAN single point with band energies, 3 runs (36 atoms, 20 k-points): from 9 s (bands at 21 k-points) to 20 s (bands at 72 k-points) on 16 vCPUs (AMD EPYC), summing to 40 s.", "r²SCAN+SOC single point with band energies, 2 runs (36 atoms, 20 k-points): 45 s (bands at 26 k-points) and 1.9 min (bands at 86 k-points) on 16 vCPUs (Intel Xeon).", "r²SCAN+SOC single point with band energies, 2 runs (36 atoms, 20 k-points, bands at 119 k-points): 1.7 to 4.2 min each on 16 vCPUs (Intel Xeon).", "BoltzTraP2, band interpolation and Boltzmann transport, 3 runs (36 atoms, 23 bands): from 11 s to 18 s (both of those: 308 irreducible k-points) on 4 vCPUs (AMD EPYC), summing to 44 s.", "BoltzTraP2, band interpolation and search for valleys (36 atoms, 23 bands, 76 irreducible k-points): 2 s on 4 vCPUs (AMD EPYC).", "Together these used 2.6 vCPU-hours."]}}